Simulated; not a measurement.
{"formula": "H5Se", "space_group": "Cm", "property": "relaxed structure and formation energy", "method": {"name": "r²SCAN+rVV10", "program": "dft", "known_error": "On molecular and organic crystals with hydrogen in our tests, none with a Hubbard U, it put 14 formation energies 0.1 eV per atom below their measured enthalpies, and made volumes 5% too small, on average. Its competing phases and elements may have used any of our builds. Put on one zero, their energies agreed within 0.13 meV per atom in nine of ten, but about one magnetic run in fifty ended in another state."}, "notes": ["The hull is built from a list of measured and predicted phases of these elements, in the same method. Most of those were relaxed by a learned potential and then loosely by DFT, which in a few left the potential's cell as it was.", "The states at the Fermi level are averaged over about 0.1 eV.", "The formation energy leaves out zero-point energy, which matters with so much hydrogen.", "A label such as H1 counts that element's sites, in the structure's order.", "Our list of phases has no other structure of this formula, so none was compared."], "caution": "Some of these results are doubtful; see the notes after them.", "values": {"formation_energy_eV_per_atom": 0.055, "energy_above_hull_meV_per_atom": 63, "cohesive_energy_eV_per_atom": 2.34, "band_gap_eV": 0.0, "states_at_fermi_level_per_eV_per_atom": 0.07, "unenhanced_sommerfeld_coefficient_mJ_per_K2_per_mol_of_atoms": 0.17, "density_g_per_cm3": 1.87, "volume_Å3_per_atom": 12.41, "magnetic_order": "none", "dimensions_of_bonding": 1, "is_polar": true, "nearest_neighbours_Å": {"H–H": 0.74, "H–Se": 1.47}, "neighbours": {"H1": "1 H at 0.74 Å", "H2": "1 H at 0.74 Å", "H3": "1 Se at 1.47 Å", "H4": "1 H at 0.74 Å", "H5": "1 H at 0.74 Å", "Se": "1 H at 1.47 Å and 2 Se at 2.73 Å (Se–Se–Se 180°)"}, "lowest_mixture_of_other_formulas": [{"formula": "H2", "space_group": "I4/mmm", "share_of_atoms": 0.5, "formation_energy_eV_per_atom": -0.004, "structure_is_from": "the Materials Project"}, {"formula": "H2Se", "space_group": "Pbcm", "share_of_atoms": 0.5, "formation_energy_eV_per_atom": -0.012, "structure_is_by_analogy": true}], "energy_above_that_mixture_meV_per_atom": 63}, "structure": {"cell": {"a": 15.019, "b": 3.688, "c": 2.733, "beta": 79.62}, "sites": [["H", "2a", 0, 0, 0], ["H", "2a", 0.0488, 0, 0.021], ["H", "2a", 0.2541, 0, 0.7859], ["H", "2a", 0.6331, 0, 0.422], ["H", "2a", 0.6833, 0, 0.3465], ["Se", "2a", 0.3533, 0, 0.6874]], "relaxed_in": "r²SCAN+rVV10", "before_relaxation": {"source": "a calculated one from the Alexandria database", "space_group": "Cm", "cell": {"a": 9.466, "b": 5.86, "c": 2.671, "beta": 90.08}, "sites": [["H", "2a", 0, 0, 0], ["H", "2a", 0.0503, 0, 0.2178], ["H", "2a", 0.2323, 0, 0.6663], ["H", "2a", 0.6802, 0, 0.116], ["H", "2a", 0.7364, 0, 0.3148], ["Se", "2a", 0.389, 0, 0.6609]]}}, "notes_on_the_results": {"notes": ["DFT reaches this structure both by itself and after a learned potential has taken the relaxation's first steps. No distortion of lower symmetry was looked for, except any that an order of spins or orbitals brings, so the crystal may be unstable against one.", "The crystal's relaxation moved far from the starting structure.", "The strongest bonds, judged by their lengths, form chains and separate H₂ groups, and the shortest contact between those is H–H at 2.51 Å. Between atoms other than H it is Se–Se at 3.69 Å.", "The formation energy is relative to H₂ molecules and trigonal Se.", "No moments survive from a start with parallel spins."]}, "run_times": {"relaxation_and_ground_state": ["The learned potential PET-MAD, first guess at the structure, which DFT may not use (6 atoms): 14 s on 4 vCPUs (AMD EPYC).", "r²SCAN+rVV10 single point, 4 runs (6 atoms): from 7 s (405 k-points, light settings) to 12 s (120 k-points, spin-polarised) on 4 vCPUs (Intel Xeon), summing to 40 s.", "r²SCAN+rVV10 relaxation, 8 runs (6 atoms): from 9 s (200 k-points, spin-polarised, 8 steps) to 38 s (210 k-points, spin-polarised, 14 steps) on 16 vCPUs (Intel Xeon), summing to 2.9 min.", "r²SCAN+rVV10 single point with band energies (6 atoms, 630 k-points, bands at 821 k-points): 6 s on 16 vCPUs (AMD EPYC).", "Together these used 51 vCPU-minutes."]}}